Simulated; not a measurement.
{"material": "amorphous Be₂Y₂O₅ on GaN", "family": "amorphous insulators on GaN and silicon carbide", "design": {"channel": "GaN", "host": "Be", "guest": "Y", "share": 0.5, "nitrogen": 0}, "what": "one periodic stack of amorphous Be₂Y₂O₅ and GaN(0001), with two interfaces", "formula": "Be28Ga120Y28H18N120O79", "method": "Quenched from the melt with the learned potential PET-MAD, and partly relaxed in r²SCAN with the channel's inner planes held. The barriers use this stack's line-up, HSE06 edges for the channel, and dielectric-dependent PBE0 edges for the vibrating glass. The channel is two mirrored halves, whose backs are capped with hydrogen and face each other across a gap.", "check_against_measurements": {"summary": "Barriers for holes were compared with 18 photoemission values from three groups, mostly of simple oxides on GaN. A change of insulator within one group's values was 0.63 eV off, against 1.03 eV for predicting no change, but among the metal oxides alone it was hardly better than predicting no change. Barriers for electrons failed the same check (1.6 eV off, no better than no change), and oxynitrides, the interface's own dipole and the other properties are unchecked.", "properties": {"barrier for holes": {"bar": "missed, with an error in a change of 0.63 eV, where 0.5 was allowed and predicting no change gives 1.03", "least_change_taken_as_resolved": "0.65 eV"}}, "failed": {"barrier for electrons": "an error in a change of 1.63 eV, against a bar of 0.50 and 1.60 for predicting no change"}}, "known_limit": "Against 12 measured cases on GaN and SiC, ten of this method's conduction edges were within about 0.8 eV, as often high as low. MgO's was about 3 eV too low, and that of an oxide of Al and Ti 1.5 eV too high. So a change in the barrier for electrons between insulators was no better than predicting none.", "caveats": ["By our own rule, a cell is partly crystallised if its cations' strongest Bragg peak is over half a perfect crystal's. Glassy ones have 0.15 to 0.4 of it, and some lie between.", "The hybrid's gaps of these glasses can miss those of real films by about 2 eV either way. Silica's is 9.9 eV against a measured 8.9 (Afanas'ev and Stesmans, 2000), and MgO's barriers on GaN are 2.3 eV for holes and 0.1 for electrons, against a measured 1.2 and 2.8 (Supardan and colleagues, 2019)."], "quench_ps": 13.8, "partly_crystallised": false, "strongest_bragg_peak_of_the_cations": 0.119, "barriers_ev": {"electrons": 2.289, "holes": 1.136}, "r2scan_gap_at_one_k_point_ev": 2.275, "largest_force_left_ev_angstrom": 0.043, "structure_from_learned_potential": {"lattice_angstrom": [[9.567, 5.524, 0.0], [-9.567, 5.524, 0.0], [0.0, 0.0, 45.866]], "sites_fractional": [["Ga", 0.9991, 0.4977, 0.6133], ["Ga", 0.1754, 0.8417, 0.6114], ["Ga", 0.0039, 0.0088, 0.6092], ["Ga", 0.1807, 0.3385, 0.615], ["Ga", 0.3418, 0.6715, 0.6138], ["Ga", 0.3364, 0.1646, 0.6075], ["Ga", 0.5062, 0.5002, 0.6113], ["Ga", 0.671, 0.8364, 0.6106], ["Ga", 0.5039, 0.0003, 0.6085], ["Ga", 0.671, 0.3337, 0.6131], ["Ga", 0.8462, 0.6758, 0.613], ["Ga", 0.835, 0.1625, 0.6134], ["N", 0.1697, 0.6668, 0.6005], ["N", 0.3374, 0.9988, 0.5946], ["N", 0.1729, 0.1751, 0.5969], ["N", 0.3395, 0.5047, 0.5986], ["N", 0.5024, 0.8311, 0.5971], ["N", 0.5068, 0.335, 0.5976], ["N", 0.6738, 0.6679, 0.5985], ["N", 0.8345, 0.0023, 0.5959], ["N", 0.6741, 0.1701, 0.5978], ["N", 0.8374, 0.5036, 0.5988], ["N", 0.0087, 0.8411, 0.5975], ["N", 0.0067, 0.3328, 0.6009], ["Ga", 0.1673, 0.6665, 0.5562], ["Ga", 0.3332, 0.9991, 0.5535], ["Ga", 0.1671, 0.1685, 0.5546], ["Ga", 0.3336, 0.5004, 0.5558], ["Ga", 0.4998, 0.8321, 0.5548], ["Ga", 0.5019, 0.3342, 0.5549], ["Ga", 0.668, 0.6669, 0.5556], ["Ga", 0.8329, 0.0006, 0.5544], ["Ga", 0.6684, 0.1678, 0.5553], ["Ga", 0.8337, 0.5006, 0.5558], ["Ga", 0.001, 0.834, 0.5551], ["Ga", 0.0011, 0.3327, 0.5566], ["N", 0.0, 0.5, 0.5411], ["N", 0.1667, 0.8333, 0.5411], ["N", 0.0, 0.0, 0.5411], ["N", 0.1667, 0.3333, 0.5411], ["N", 0.3333, 0.6667, 0.5411], ["N", 0.3333, 0.1667, 0.5411], ["N", 0.5, 0.5, 0.5411], ["N", 0.6667, 0.8333, 0.5411], ["N", 0.5, 0.0, 0.5411], ["N", 0.6667, 0.3333, 0.5411], ["N", 0.8333, 0.6667, 0.5411], ["N", 0.8333, 0.1667, 0.5411], ["Ga", 0.0, 0.5, 0.4985], ["Ga", 0.1667, 0.8333, 0.4985], ["Ga", 0.0, 0.0, 0.4985], ["Ga", 0.1667, 0.3333, 0.4985], ["Ga", 0.3333, 0.6667, 0.4985], ["Ga", 0.3333, 0.1667, 0.4985], ["Ga", 0.5, 0.5, 0.4985], ["Ga", 0.6667, 0.8333, 0.4985], ["Ga", 0.5, 0.0, 0.4985], ["Ga", 0.6667, 0.3333, 0.4985], ["Ga", 0.8333, 0.6667, 0.4985], ["Ga", 0.8333, 0.1667, 0.4985], ["N", 0.1667, 0.6667, 0.4845], ["N", 0.3333, 1.0, 0.4845], ["N", 0.1667, 0.1667, 0.4845], ["N", 0.3333, 0.5, 0.4845], ["N", 0.5, 0.8333, 0.4845], ["N", 0.5, 0.3333, 0.4845], ["N", 0.6667, 0.6667, 0.4845], ["N", 0.8333, 1.0, 0.4845], ["N", 0.6667, 0.1667, 0.4845], ["N", 0.8333, 0.5, 0.4845], ["N", 0.0, 0.8333, 0.4845], ["N", 1.0, 0.3333, 0.4845], ["Ga", 0.1667, 0.6667, 0.4419], ["Ga", 0.3333, 1.0, 0.4419], ["Ga", 0.1667, 0.1667, 0.4419], ["Ga", 0.3333, 0.5, 0.4419], ["Ga", 0.5, 0.8333, 0.4419], ["Ga", 0.5, 0.3333, 0.4419], ["Ga", 0.6667, 0.6667, 0.4419], ["Ga", 0.8333, 1.0, 0.4419], ["Ga", 0.6667, 0.1667, 0.4419], ["Ga", 0.8333, 0.5, 0.4419], ["Ga", 0.0, 0.8333, 0.4419], ["Ga", 1.0, 0.3333, 0.4419], ["N", 0.0, 0.5, 0.4279], ["N", 0.1667, 0.8333, 0.4279], ["N", 0.0, 0.0, 0.4279], ["N", 0.1667, 0.3333, 0.4279], ["N", 0.3333, 0.6667, 0.4279], ["N", 0.3333, 0.1667, 0.4279], ["N", 0.5, 0.5, 0.4279], ["N", 0.6667, 0.8333, 0.4279], ["N", 0.5, 0.0, 0.4279], ["N", 0.6667, 0.3333, 0.4279], ["N", 0.8333, 0.6667, 0.4279], ["N", 0.8333, 0.1667, 0.4279], ["Ga", 0.0, 0.5, 0.3852], ["Ga", 0.1667, 0.8333, 0.3852], ["Ga", 0.0, 0.0, 0.3852], ["Ga", 0.1667, 0.3333, 0.3852], ["Ga", 0.3333, 0.6667, 0.3852], ["Ga", 0.3333, 0.1667, 0.3852], ["Ga", 0.5, 0.5, 0.3852], ["Ga", 0.6667, 0.8333, 0.3852], ["Ga", 0.5, 0.0, 0.3852], ["Ga", 0.6667, 0.3333, 0.3852], ["Ga", 0.8333, 0.6667, 0.3852], ["Ga", 0.8333, 0.1667, 0.3852], ["N", 0.1667, 0.6667, 0.3713], ["N", 0.3333, 1.0, 0.3713], ["N", 0.1667, 0.1667, 0.3713], ["N", 0.3333, 0.5, 0.3713], ["N", 0.5, 0.8333, 0.3713], ["N", 0.5, 0.3333, 0.3713], ["N", 0.6667, 0.6667, 0.3713], ["N", 0.8333, 1.0, 0.3713], ["N", 0.6667, 0.1667, 0.3713], ["N", 0.8333, 0.5, 0.3713], ["N", 0.0, 0.8333, 0.3713], ["N", 1.0, 0.3333, 0.3713], ["H", 0.3333, 1.0, 0.349], ["H", 0.1667, 0.1667, 0.349], ["H", 0.3333, 0.5, 0.349], ["H", 0.5, 0.8333, 0.349], ["H", 0.6667, 0.6667, 0.349], ["H", 0.6667, 0.1667, 0.349], ["H", 0.8333, 0.5, 0.349], ["H", 0.0, 0.8333, 0.349], ["H", 1.0, 0.3333, 0.349], ["Ga", 0.9988, 0.5007, 0.9989], ["Ga", 0.175, 0.8344, 0.0015], ["Ga", 0.0036, 0.9987, 0.0006], ["Ga", 0.1597, 0.3279, 0.0024], ["Ga", 0.3378, 0.6602, 0.0007], ["Ga", 0.3357, 0.175, 0.0009], ["Ga", 0.5076, 0.5039, 0.0023], ["Ga", 0.6714, 0.836, 0.0009], ["Ga", 0.4979, 0.9993, 0.0068], ["Ga", 0.6633, 0.3317, 0.996], ["Ga", 0.8342, 0.6646, 0.9997], ["Ga", 0.8295, 0.1601, 0.9962], ["N", 0.1708, 0.6632, 0.0139], ["N", 0.3359, 0.007, 0.0154], ["N", 0.167, 0.1652, 0.0156], ["N", 0.333, 0.4939, 0.0148], ["N", 0.4999, 0.8323, 0.0144], ["N", 0.5055, 0.3362, 0.0144], ["N", 0.6731, 0.672, 0.015], ["N", 0.8367, 0.0018, 0.0136], ["N", 0.6672, 0.1669, 0.0124], ["N", 0.8294, 0.4946, 0.013], ["N", 0.0039, 0.8307, 0.0135], ["N", 0.9909, 0.3301, 0.0129], ["Ga", 0.1668, 0.6654, 0.0565], ["Ga", 0.3325, 0.0012, 0.0579], ["Ga", 0.1668, 0.1663, 0.0573], ["Ga", 0.3332, 0.4988, 0.0571], ["Ga", 0.4999, 0.8318, 0.0575], ["Ga", 0.5015, 0.3336, 0.0566], ["Ga", 0.6683, 0.6675, 0.0571], ["Ga", 0.8343, 0.0012, 0.0562], ["Ga", 0.6693, 0.1695, 0.0563], ["Ga", 0.8324, 0.4988, 0.0557], ["Ga", 0.9999, 0.8328, 0.0564], ["Ga", 0.9979, 0.3329, 0.056], ["N", 0.0, 0.5, 0.0706], ["N", 0.1667, 0.8333, 0.0706], ["N", 0.0, 0.0, 0.0706], ["N", 0.1667, 0.3333, 0.0706], ["N", 0.3333, 0.6667, 0.0706], ["N", 0.3333, 0.1667, 0.0706], ["N", 0.5, 0.5, 0.0706], ["N", 0.6667, 0.8333, 0.0706], ["N", 0.5, 0.0, 0.0706], ["N", 0.6667, 0.3333, 0.0706], ["N", 0.8333, 0.6667, 0.0706], ["N", 0.8333, 0.1667, 0.0706], ["Ga", 0.0, 0.5, 0.1132], ["Ga", 0.1667, 0.8333, 0.1132], ["Ga", 0.0, 0.0, 0.1132], ["Ga", 0.1667, 0.3333, 0.1132], ["Ga", 0.3333, 0.6667, 0.1132], ["Ga", 0.3333, 0.1667, 0.1132], ["Ga", 0.5, 0.5, 0.1132], ["Ga", 0.6667, 0.8333, 0.1132], ["Ga", 0.5, 0.0, 0.1132], ["Ga", 0.6667, 0.3333, 0.1132], ["Ga", 0.8333, 0.6667, 0.1132], ["Ga", 0.8333, 0.1667, 0.1132], ["N", 0.1667, 0.6667, 0.1272], ["N", 0.3333, 1.0, 0.1272], ["N", 0.1667, 0.1667, 0.1272], ["N", 0.3333, 0.5, 0.1272], ["N", 0.5, 0.8333, 0.1272], ["N", 0.5, 0.3333, 0.1272], ["N", 0.6667, 0.6667, 0.1272], ["N", 0.8333, 1.0, 0.1272], ["N", 0.6667, 0.1667, 0.1272], ["N", 0.8333, 0.5, 0.1272], ["N", 0.0, 0.8333, 0.1272], ["N", 1.0, 0.3333, 0.1272], ["Ga", 0.1667, 0.6667, 0.1699], ["Ga", 0.3333, 1.0, 0.1699], ["Ga", 0.1667, 0.1667, 0.1699], ["Ga", 0.3333, 0.5, 0.1699], ["Ga", 0.5, 0.8333, 0.1699], ["Ga", 0.5, 0.3333, 0.1699], ["Ga", 0.6667, 0.6667, 0.1699], ["Ga", 0.8333, 1.0, 0.1699], ["Ga", 0.6667, 0.1667, 0.1699], ["Ga", 0.8333, 0.5, 0.1699], ["Ga", 0.0, 0.8333, 0.1699], ["Ga", 1.0, 0.3333, 0.1699], ["N", 0.0, 0.5, 0.1838], ["N", 0.1667, 0.8333, 0.1838], ["N", 0.0, 0.0, 0.1838], ["N", 0.1667, 0.3333, 0.1838], ["N", 0.3333, 0.6667, 0.1838], ["N", 0.3333, 0.1667, 0.1838], ["N", 0.5, 0.5, 0.1838], ["N", 0.6667, 0.8333, 0.1838], ["N", 0.5, 0.0, 0.1838], ["N", 0.6667, 0.3333, 0.1838], ["N", 0.8333, 0.6667, 0.1838], ["N", 0.8333, 0.1667, 0.1838], ["Ga", 0.0, 0.5, 0.2265], ["Ga", 0.1667, 0.8333, 0.2265], ["Ga", 0.0, 0.0, 0.2265], ["Ga", 0.1667, 0.3333, 0.2265], ["Ga", 0.3333, 0.6667, 0.2265], ["Ga", 0.3333, 0.1667, 0.2265], ["Ga", 0.5, 0.5, 0.2265], ["Ga", 0.6667, 0.8333, 0.2265], ["Ga", 0.5, 0.0, 0.2265], ["Ga", 0.6667, 0.3333, 0.2265], ["Ga", 0.8333, 0.6667, 0.2265], ["Ga", 0.8333, 0.1667, 0.2265], ["N", 0.1667, 0.6667, 0.2405], ["N", 0.3333, 1.0, 0.2405], ["N", 0.1667, 0.1667, 0.2405], ["N", 0.3333, 0.5, 0.2405], ["N", 0.5, 0.8333, 0.2405], ["N", 0.5, 0.3333, 0.2405], ["N", 0.6667, 0.6667, 0.2405], ["N", 0.8333, 1.0, 0.2405], ["N", 0.6667, 0.1667, 0.2405], ["N", 0.8333, 0.5, 0.2405], ["N", 0.0, 0.8333, 0.2405], ["N", 1.0, 0.3333, 0.2405], ["H", 0.3333, 1.0, 0.2627], ["H", 0.1667, 0.1667, 0.2627], ["H", 0.3333, 0.5, 0.2627], ["H", 0.5, 0.8333, 0.2627], ["H", 0.6667, 0.6667, 0.2627], ["H", 0.6667, 0.1667, 0.2627], ["H", 0.8333, 0.5, 0.2627], ["H", 0.0, 0.8333, 0.2627], ["H", 1.0, 0.3333, 0.2627], ["O", 0.5348, 0.0793, 0.8312], ["O", 0.1344, 0.3056, 0.9629], ["O", 0.3365, 0.4461, 0.8901], ["O", 0.0469, 0.7306, 0.921], ["O", 0.4308, 0.6682, 0.7641], ["O", 0.3923, 0.5864, 0.8215], ["O", 0.4195, 0.0901, 0.9213], ["Be", 0.7629, 0.9308, 0.7193], ["Be", 0.9604, 0.6405, 0.9464], ["O", 0.845, 0.9173, 0.6936], ["Be", 0.1282, 0.7784, 0.8903], ["O", 0.3064, 0.2173, 0.8045], ["Be", 0.7237, 0.9697, 0.942], ["O", 0.7841, 0.7565, 0.8903], ["O", 0.3655, 0.797, 0.7082], ["O", 0.5374, 0.1361, 0.7488], ["Be", 0.2639, 0.6956, 0.8649], ["Y", 0.0195, 0.3069, 0.682], ["Y", 0.1911, 0.9961, 0.9338], ["Y", 0.9412, 0.4693, 0.8608], ["Y", 0.7968, 0.8376, 0.7895], ["Be", 0.3582, 0.0131, 0.6585], ["Be", 0.2885, 0.2592, 0.8351], ["Y", 0.4363, 0.1185, 0.7928], ["O", 0.9395, 0.0588, 0.8546], ["Y", 0.1371, 0.1599, 0.7457], ["O", 0.0247, 0.0163, 0.9611], ["Y", 0.2137, 0.5235, 0.7498], ["O", 0.958, 0.5309, 0.8142], ["O", 0.001, 0.2171, 0.7243], ["O", 0.8251, 0.1352, 0.6547], ["O", 0.144, 0.9343, 0.8207], ["O", 0.6053, 0.6097, 0.7879], ["O", 0.4816, 0.9903, 0.6475], ["Be", 0.475, 0.6248, 0.7928], ["Y", 0.926, 0.6352, 0.739], ["Be", 0.6695, 0.7956, 0.9004], ["Y", 0.3994, 0.0584, 0.8753], ["Be", 0.475, 0.9156, 0.8188], ["O", 0.7075, 0.8274, 0.7458], ["O", 0.8291, 0.4332, 0.7641], ["O", 0.8399, 0.6516, 0.9597], ["Y", 0.5529, 0.5634, 0.7401], ["Be", 0.4166, 0.7145, 0.6902], ["O", 0.1458, 0.1799, 0.918], ["Be", 0.3711, 0.522, 0.6642], ["Be", 0.5252, 0.6813, 0.9509], ["O", 0.53, 0.5384, 0.9628], ["Be", 0.8262, 0.396, 0.669], ["O", 0.9562, 0.332, 0.8973], ["O", 0.7728, 0.4518, 0.896], ["O", 0.0177, 0.0456, 0.7871], ["O", 0.497, 0.4969, 0.6522], ["Be", 0.4308, 0.3671, 0.8836], ["Y", 0.6903, 0.679, 0.6753], ["Be", 0.8328, 0.985, 0.6615], ["O", 0.7462, 0.6202, 0.716], ["O", 0.3239, 0.1294, 0.646], ["O", 0.2361, 0.8589, 0.9638], ["O", 0.1759, 0.5374, 0.8558], ["Y", 0.0959, 0.2672, 0.8809], ["O", 0.713, 0.9509, 0.9084], ["O", 0.6505, 0.8326, 0.961], ["Y", 0.9609, 0.1967, 0.809], ["Y", 0.1546, 0.7464, 0.8109], ["O", 0.1932, 0.0951, 0.7059], ["Be", 0.2555, 0.4844, 0.8368], ["O", 0.3094, 0.3745, 0.7583], ["O", 0.4589, 0.6042, 0.6979], ["Y", 0.3022, 0.9588, 0.7266], ["Y", 0.3834, 0.2685, 0.6817], ["O", 0.5846, 0.512, 0.8722], ["Be", 0.4772, 0.2328, 0.9388], ["O", 0.509, 0.3514, 0.7198], ["O", 0.4851, 0.3506, 0.9156], ["Y", 0.1622, 0.674, 0.6786], ["Y", 0.8274, 0.2383, 0.7451], ["Be", 0.544, 0.2826, 0.7443], ["O", 0.2321, 0.0286, 0.7653], ["O", 0.391, 0.9002, 0.7886], ["O", 0.2246, 0.3684, 0.657], ["O", 0.6841, 0.3263, 0.6533], ["O", 0.3453, 0.204, 0.9612], ["O", 0.0948, 0.7877, 0.7093], ["Be", 0.0737, 0.1614, 0.9478], ["Y", 0.2171, 0.6876, 0.9377], ["O", 0.5335, 0.3447, 0.7755], ["Y", 0.983, 0.8731, 0.8585], ["O", 0.8249, 0.2265, 0.8393], ["O", 0.7756, 0.0772, 0.779], ["O", 0.3456, 0.6551, 0.6562], ["O", 0.6916, 0.3712, 0.8424], ["Be", 0.6888, 0.6784, 0.8611], ["O", 0.1987, 0.8641, 0.6523], ["O", 0.9885, 0.0341, 0.6481], ["O", 0.5448, 0.6609, 0.9171], ["O", 0.6387, 0.3101, 0.9555], ["O", 0.1722, 0.9443, 0.8872], ["O", 0.7887, 0.7196, 0.8337], ["O", 0.1306, 0.5046, 0.7068], ["O", 0.9793, 0.4809, 0.6547], ["O", 0.6893, 0.852, 0.6502], ["Be", 0.4825, 0.7362, 0.8367], ["O", 0.1077, 0.6322, 0.7675], ["O", 0.0235, 0.3662, 0.7772], ["O", 0.8751, 0.7079, 0.6528], ["O", 0.0111, 0.5411, 0.9592], ["O", 0.641, 0.1499, 0.8806], ["O", 0.27, 0.7641, 0.8943], ["O", 0.8235, 0.3208, 0.6981], ["O", 0.0518, 0.7048, 0.8605], ["Be", 0.4791, 0.5908, 0.8864], ["Y", 0.0439, 0.917, 0.6772], ["Y", 0.719, 0.0098, 0.8614], ["Be", 0.3851, 0.3316, 0.7808], ["Be", 0.1475, 0.0256, 0.7948], ["Y", 0.744, 0.5175, 0.8022], ["O", 0.5947, 0.8665, 0.817], ["O", 0.1848, 0.3205, 0.8355], ["Be", 0.9766, 0.4839, 0.7826], ["Y", 0.5652, 0.9092, 0.7594], ["O", 0.8938, 0.7166, 0.7779], ["Y", 0.3331, 0.3909, 0.9383], ["Y", 0.6862, 0.5606, 0.924], ["Y", 0.7579, 0.2562, 0.9201], ["O", 0.3593, 0.2376, 0.8622], ["O", 0.3656, 0.6436, 0.9604], ["O", 0.4205, 0.0834, 0.6906], ["O", 0.7893, 0.1205, 0.9563], ["Be", 0.6766, 0.2173, 0.8457], ["O", 0.3643, 0.7995, 0.8415], ["Be", 0.6722, 0.4347, 0.8704], ["O", 0.6913, 0.0236, 0.7184], ["O", 0.5651, 0.732, 0.8659], ["Y", 0.634, 0.1161, 0.6809]]}, "structure_after_r2scan": {"lattice_angstrom": [[9.567, 5.524, 0.0], [-9.567, 5.524, 0.0], [0.0, 0.0, 45.866]], "sites_fractional": [["Ga", 0.9957, 0.4965, 0.6132], ["Ga", 0.172, 0.8414, 0.6114], ["Ga", 0.0007, 0.0077, 0.6094], ["Ga", 0.1768, 0.3373, 0.6149], ["Ga", 0.3383, 0.6704, 0.6136], ["Ga", 0.3338, 0.1644, 0.6074], ["Ga", 0.5021, 0.4986, 0.6111], ["Ga", 0.6681, 0.8352, 0.6103], ["Ga", 0.5007, 0.9996, 0.6087], ["Ga", 0.6682, 0.3328, 0.6128], ["Ga", 0.8423, 0.6742, 0.6129], ["Ga", 0.8314, 0.1608, 0.6135], ["N", 0.1667, 0.6663, 0.6004], ["N", 0.3345, 0.9983, 0.5946], ["N", 0.1696, 0.1739, 0.5969], ["N", 0.3358, 0.5036, 0.5984], ["N", 0.4994, 0.8306, 0.5971], ["N", 0.5041, 0.3343, 0.5974], ["N", 0.6705, 0.6665, 0.5983], ["N", 0.8318, 0.0014, 0.5959], ["N", 0.6713, 0.1688, 0.5977], ["N", 0.8348, 0.5028, 0.5985], ["N", 0.0053, 0.84, 0.5975], ["N", 0.0034, 0.3317, 0.6008], ["Ga", 0.1669, 0.6666, 0.5563], ["Ga", 0.333, 0.9991, 0.5536], ["Ga", 0.1666, 0.1684, 0.5548], ["Ga", 0.333, 0.5002, 0.5558], ["Ga", 0.4995, 0.8322, 0.5549], ["Ga", 0.5017, 0.3341, 0.5549], ["Ga", 0.6676, 0.6667, 0.5556], ["Ga", 0.8327, 0.0006, 0.5544], ["Ga", 0.6681, 0.1675, 0.5553], ["Ga", 0.8334, 0.5006, 0.5558], ["Ga", 0.0006, 0.834, 0.5552], ["Ga", 0.0007, 0.3324, 0.5567], ["N", 0.0, 0.5, 0.5411], ["N", 0.1667, 0.8333, 0.5411], ["N", 0.0, 0.0, 0.5411], ["N", 0.1667, 0.3333, 0.5411], ["N", 0.3333, 0.6667, 0.5411], ["N", 0.3333, 0.1667, 0.5411], ["N", 0.5, 0.5, 0.5411], ["N", 0.6667, 0.8333, 0.5411], ["N", 0.5, 0.0, 0.5411], ["N", 0.6667, 0.3333, 0.5411], ["N", 0.8333, 0.6667, 0.5411], ["N", 0.8333, 0.1667, 0.5411], ["Ga", 0.0, 0.5, 0.4985], ["Ga", 0.1667, 0.8333, 0.4985], ["Ga", 0.0, 0.0, 0.4985], ["Ga", 0.1667, 0.3333, 0.4985], ["Ga", 0.3333, 0.6667, 0.4985], ["Ga", 0.3333, 0.1667, 0.4985], ["Ga", 0.5, 0.5, 0.4985], ["Ga", 0.6667, 0.8333, 0.4985], ["Ga", 0.5, 0.0, 0.4985], ["Ga", 0.6667, 0.3333, 0.4985], ["Ga", 0.8333, 0.6667, 0.4985], ["Ga", 0.8333, 0.1667, 0.4985], ["N", 0.1667, 0.6667, 0.4845], ["N", 0.3333, 1.0, 0.4845], ["N", 0.1667, 0.1667, 0.4845], ["N", 0.3333, 0.5, 0.4845], ["N", 0.5, 0.8333, 0.4845], ["N", 0.5, 0.3333, 0.4845], ["N", 0.6667, 0.6667, 0.4845], ["N", 0.8333, 1.0, 0.4845], ["N", 0.6667, 0.1667, 0.4845], ["N", 0.8333, 0.5, 0.4845], ["N", 0.0, 0.8333, 0.4845], ["N", 1.0, 0.3333, 0.4845], ["Ga", 0.1667, 0.6667, 0.4419], ["Ga", 0.3333, 1.0, 0.4419], ["Ga", 0.1667, 0.1667, 0.4419], ["Ga", 0.3333, 0.5, 0.4419], ["Ga", 0.5, 0.8333, 0.4419], ["Ga", 0.5, 0.3333, 0.4419], ["Ga", 0.6667, 0.6667, 0.4419], ["Ga", 0.8333, 1.0, 0.4419], ["Ga", 0.6667, 0.1667, 0.4419], ["Ga", 0.8333, 0.5, 0.4419], ["Ga", 0.0, 0.8333, 0.4419], ["Ga", 1.0, 0.3333, 0.4419], ["N", 0.0, 0.5, 0.4279], ["N", 0.1667, 0.8333, 0.4279], ["N", 0.0, 0.0, 0.4279], ["N", 0.1667, 0.3333, 0.4279], ["N", 0.3333, 0.6667, 0.4279], ["N", 0.3333, 0.1667, 0.4279], ["N", 0.5, 0.5, 0.4279], ["N", 0.6667, 0.8333, 0.4279], ["N", 0.5, 0.0, 0.4279], ["N", 0.6667, 0.3333, 0.4279], ["N", 0.8333, 0.6667, 0.4279], ["N", 0.8333, 0.1667, 0.4279], ["Ga", 0.0, 0.5, 0.3852], ["Ga", 0.1667, 0.8333, 0.3852], ["Ga", 0.0, 0.0, 0.3852], ["Ga", 0.1667, 0.3333, 0.3852], ["Ga", 0.3333, 0.6667, 0.3852], ["Ga", 0.3333, 0.1667, 0.3852], ["Ga", 0.5, 0.5, 0.3852], ["Ga", 0.6667, 0.8333, 0.3852], ["Ga", 0.5, 0.0, 0.3852], ["Ga", 0.6667, 0.3333, 0.3852], ["Ga", 0.8333, 0.6667, 0.3852], ["Ga", 0.8333, 0.1667, 0.3852], ["N", 0.1667, 0.6667, 0.3713], ["N", 0.3333, 1.0, 0.3713], ["N", 0.1667, 0.1667, 0.3713], ["N", 0.3333, 0.5, 0.3713], ["N", 0.5, 0.8333, 0.3713], ["N", 0.5, 0.3333, 0.3713], ["N", 0.6667, 0.6667, 0.3713], ["N", 0.8333, 1.0, 0.3713], ["N", 0.6667, 0.1667, 0.3713], ["N", 0.8333, 0.5, 0.3713], ["N", 0.0, 0.8333, 0.3713], ["N", 1.0, 0.3333, 0.3713], ["H", 0.3333, 1.0, 0.349], ["H", 0.1667, 0.1667, 0.349], ["H", 0.3333, 0.5, 0.349], ["H", 0.5, 0.8333, 0.349], ["H", 0.6667, 0.6667, 0.349], ["H", 0.6667, 0.1667, 0.349], ["H", 0.8333, 0.5, 0.349], ["H", 0.0, 0.8333, 0.349], ["H", 1.0, 0.3333, 0.349], ["Ga", 0.9964, 0.4991, 0.9993], ["Ga", 0.1686, 0.8327, 0.0005], ["Ga", 0.9991, 0.9988, 0.0007], ["Ga", 0.1565, 0.3276, 0.0025], ["Ga", 0.3336, 0.6597, 0.0003], ["Ga", 0.3325, 0.1749, 0.0006], ["Ga", 0.504, 0.5031, 0.0018], ["Ga", 0.6681, 0.8343, 0.0005], ["Ga", 0.4967, 0.999, 0.0067], ["Ga", 0.6591, 0.3303, 0.9956], ["Ga", 0.8307, 0.6624, 0.9988], ["Ga", 0.8253, 0.1589, 0.9961], ["N", 0.1686, 0.6647, 0.0138], ["N", 0.3326, 0.0049, 0.0144], ["N", 0.1641, 0.1647, 0.0156], ["N", 0.3303, 0.4941, 0.0147], ["N", 0.4973, 0.8313, 0.0143], ["N", 0.5024, 0.3357, 0.0142], ["N", 0.6706, 0.6706, 0.0147], ["N", 0.8322, 0.0009, 0.0138], ["N", 0.6647, 0.1671, 0.0126], ["N", 0.8264, 0.4935, 0.0129], ["N", 0.9991, 0.8299, 0.0133], ["N", 0.9877, 0.3284, 0.0133], ["Ga", 0.1667, 0.6659, 0.0563], ["Ga", 0.3318, 0.0009, 0.0573], ["Ga", 0.1664, 0.1664, 0.0572], ["Ga", 0.3329, 0.4989, 0.0569], ["Ga", 0.4997, 0.8316, 0.0573], ["Ga", 0.5013, 0.3338, 0.0564], ["Ga", 0.6682, 0.6674, 0.0568], ["Ga", 0.8336, 0.0011, 0.0562], ["Ga", 0.6692, 0.1697, 0.0562], ["Ga", 0.8318, 0.4987, 0.0555], ["Ga", 0.9991, 0.8325, 0.0561], ["Ga", 0.9973, 0.3326, 0.056], ["N", 0.0, 0.5, 0.0706], ["N", 0.1667, 0.8333, 0.0706], ["N", 0.0, 0.0, 0.0706], ["N", 0.1667, 0.3333, 0.0706], ["N", 0.3333, 0.6667, 0.0706], ["N", 0.3333, 0.1667, 0.0706], ["N", 0.5, 0.5, 0.0706], ["N", 0.6667, 0.8333, 0.0706], ["N", 0.5, 0.0, 0.0706], ["N", 0.6667, 0.3333, 0.0706], ["N", 0.8333, 0.6667, 0.0706], ["N", 0.8333, 0.1667, 0.0706], ["Ga", 0.0, 0.5, 0.1132], ["Ga", 0.1667, 0.8333, 0.1132], ["Ga", 0.0, 0.0, 0.1132], ["Ga", 0.1667, 0.3333, 0.1132], ["Ga", 0.3333, 0.6667, 0.1132], ["Ga", 0.3333, 0.1667, 0.1132], ["Ga", 0.5, 0.5, 0.1132], ["Ga", 0.6667, 0.8333, 0.1132], ["Ga", 0.5, 0.0, 0.1132], ["Ga", 0.6667, 0.3333, 0.1132], ["Ga", 0.8333, 0.6667, 0.1132], ["Ga", 0.8333, 0.1667, 0.1132], ["N", 0.1667, 0.6667, 0.1272], ["N", 0.3333, 1.0, 0.1272], ["N", 0.1667, 0.1667, 0.1272], ["N", 0.3333, 0.5, 0.1272], ["N", 0.5, 0.8333, 0.1272], ["N", 0.5, 0.3333, 0.1272], ["N", 0.6667, 0.6667, 0.1272], ["N", 0.8333, 1.0, 0.1272], ["N", 0.6667, 0.1667, 0.1272], ["N", 0.8333, 0.5, 0.1272], ["N", 0.0, 0.8333, 0.1272], ["N", 1.0, 0.3333, 0.1272], ["Ga", 0.1667, 0.6667, 0.1699], ["Ga", 0.3333, 1.0, 0.1699], ["Ga", 0.1667, 0.1667, 0.1699], ["Ga", 0.3333, 0.5, 0.1699], ["Ga", 0.5, 0.8333, 0.1699], ["Ga", 0.5, 0.3333, 0.1699], ["Ga", 0.6667, 0.6667, 0.1699], ["Ga", 0.8333, 1.0, 0.1699], ["Ga", 0.6667, 0.1667, 0.1699], ["Ga", 0.8333, 0.5, 0.1699], ["Ga", 0.0, 0.8333, 0.1699], ["Ga", 1.0, 0.3333, 0.1699], ["N", 0.0, 0.5, 0.1838], ["N", 0.1667, 0.8333, 0.1838], ["N", 0.0, 0.0, 0.1838], ["N", 0.1667, 0.3333, 0.1838], ["N", 0.3333, 0.6667, 0.1838], ["N", 0.3333, 0.1667, 0.1838], ["N", 0.5, 0.5, 0.1838], ["N", 0.6667, 0.8333, 0.1838], ["N", 0.5, 0.0, 0.1838], ["N", 0.6667, 0.3333, 0.1838], ["N", 0.8333, 0.6667, 0.1838], ["N", 0.8333, 0.1667, 0.1838], ["Ga", 0.0, 0.5, 0.2265], ["Ga", 0.1667, 0.8333, 0.2265], ["Ga", 0.0, 0.0, 0.2265], ["Ga", 0.1667, 0.3333, 0.2265], ["Ga", 0.3333, 0.6667, 0.2265], ["Ga", 0.3333, 0.1667, 0.2265], ["Ga", 0.5, 0.5, 0.2265], ["Ga", 0.6667, 0.8333, 0.2265], ["Ga", 0.5, 0.0, 0.2265], ["Ga", 0.6667, 0.3333, 0.2265], ["Ga", 0.8333, 0.6667, 0.2265], ["Ga", 0.8333, 0.1667, 0.2265], ["N", 0.1667, 0.6667, 0.2405], ["N", 0.3333, 1.0, 0.2405], ["N", 0.1667, 0.1667, 0.2405], ["N", 0.3333, 0.5, 0.2405], ["N", 0.5, 0.8333, 0.2405], ["N", 0.5, 0.3333, 0.2405], ["N", 0.6667, 0.6667, 0.2405], ["N", 0.8333, 1.0, 0.2405], ["N", 0.6667, 0.1667, 0.2405], ["N", 0.8333, 0.5, 0.2405], ["N", 0.0, 0.8333, 0.2405], ["N", 1.0, 0.3333, 0.2405], ["H", 0.3333, 1.0, 0.2627], ["H", 0.1667, 0.1667, 0.2627], ["H", 0.3333, 0.5, 0.2627], ["H", 0.5, 0.8333, 0.2627], ["H", 0.6667, 0.6667, 0.2627], ["H", 0.6667, 0.1667, 0.2627], ["H", 0.8333, 0.5, 0.2627], ["H", 0.0, 0.8333, 0.2627], ["H", 1.0, 0.3333, 0.2627], ["O", 0.5048, 0.0669, 0.8304], ["O", 0.1275, 0.3101, 0.9633], ["O", 0.3192, 0.4413, 0.8897], ["O", 0.0159, 0.6812, 0.9168], ["O", 0.4056, 0.6604, 0.7637], ["O", 0.3649, 0.5763, 0.8213], ["O", 0.4054, 0.0901, 0.9207], ["Be", 0.7452, 0.9247, 0.7187], ["Be", 0.9473, 0.6197, 0.9456], ["O", 0.8351, 0.917, 0.6939], ["Be", 0.1079, 0.7704, 0.8904], ["O", 0.3038, 0.2308, 0.8044], ["Be", 0.7161, 0.9654, 0.9419], ["O", 0.7659, 0.749, 0.8894], ["O", 0.3613, 0.8004, 0.7077], ["O", 0.5185, 0.1291, 0.7485], ["Be", 0.2181, 0.6915, 0.8634], ["Y", 0.0122, 0.3073, 0.6824], ["Y", 0.1805, 0.0076, 0.9338], ["Y", 0.9186, 0.4583, 0.8604], ["Y", 0.7679, 0.8287, 0.7886], ["Be", 0.3502, 0.0134, 0.6583], ["Be", 0.271, 0.2546, 0.8351], ["Y", 0.4136, 0.1148, 0.7925], ["O", 0.916, 0.0451, 0.8534], ["Y", 0.1254, 0.1562, 0.7468], ["O", 0.0128, 0.0203, 0.9613], ["Y", 0.1905, 0.5069, 0.75], ["O", 0.9361, 0.5249, 0.8139], ["O", 0.0, 0.2288, 0.7257], ["O", 0.8184, 0.1336, 0.6547], ["O", 0.1185, 0.9212, 0.82], ["O", 0.5785, 0.6005, 0.7877], ["O", 0.475, 0.992, 0.6474], ["Be", 0.4484, 0.6168, 0.7926], ["Y", 0.9082, 0.626, 0.7384], ["Be", 0.6526, 0.7891, 0.9002], ["Y", 0.3736, 0.0351, 0.8753], ["Be", 0.448, 0.9053, 0.8176], ["O", 0.6801, 0.8155, 0.7441], ["O", 0.8098, 0.4245, 0.7635], ["O", 0.832, 0.6415, 0.9589], ["Y", 0.5364, 0.5598, 0.7394], ["Be", 0.4057, 0.7113, 0.69], ["O", 0.1317, 0.1826, 0.9183], ["Be", 0.3635, 0.5208, 0.6639], ["Be", 0.5171, 0.679, 0.9507], ["O", 0.5219, 0.5376, 0.9625], ["Be", 0.8211, 0.3959, 0.6689], ["O", 0.924, 0.3103, 0.8956], ["O", 0.7463, 0.4342, 0.8943], ["O", 0.9924, 0.0298, 0.7859], ["O", 0.4887, 0.4952, 0.6516], ["Be", 0.4105, 0.3586, 0.8833], ["Y", 0.6791, 0.6745, 0.6749], ["Be", 0.8249, 0.984, 0.6615], ["O", 0.7329, 0.6177, 0.7155], ["O", 0.3203, 0.1322, 0.6458], ["O", 0.2055, 0.8518, 0.9614], ["O", 0.1519, 0.5241, 0.858], ["Y", 0.0762, 0.2604, 0.8806], ["O", 0.6966, 0.9445, 0.9083], ["O", 0.6447, 0.8286, 0.9608], ["Y", 0.9385, 0.1824, 0.8091], ["Y", 0.1376, 0.7378, 0.8089], ["O", 0.18, 0.0904, 0.7067], ["Be", 0.2317, 0.475, 0.8378], ["O", 0.3, 0.3719, 0.7571], ["O", 0.4476, 0.6, 0.697], ["Y", 0.2894, 0.9561, 0.7264], ["Y", 0.367, 0.2643, 0.6824], ["O", 0.5651, 0.5033, 0.8709], ["Be", 0.4645, 0.2332, 0.9385], ["O", 0.5011, 0.3482, 0.7189], ["O", 0.4708, 0.3495, 0.9154], ["Y", 0.154, 0.674, 0.6783], ["Y", 0.8118, 0.2307, 0.7454], ["Be", 0.5343, 0.28, 0.7439], ["O", 0.2075, 0.0144, 0.7655], ["O", 0.3685, 0.8945, 0.7869], ["O", 0.2166, 0.3664, 0.6569], ["O", 0.6807, 0.3256, 0.6528], ["O", 0.3351, 0.2065, 0.9612], ["O", 0.0821, 0.781, 0.7091], ["Be", 0.0611, 0.1659, 0.9482], ["Y", 0.2089, 0.6886, 0.9359], ["O", 0.5237, 0.3432, 0.7743], ["Y", 0.9621, 0.8666, 0.8574], ["O", 0.7975, 0.2113, 0.8379], ["O", 0.756, 0.0615, 0.7782], ["O", 0.3376, 0.6536, 0.6557], ["O", 0.6666, 0.3578, 0.8408], ["Be", 0.6677, 0.6691, 0.8602], ["O", 0.1911, 0.8653, 0.6522], ["O", 0.9809, 0.03, 0.6481], ["O", 0.5292, 0.6539, 0.9168], ["O", 0.6251, 0.3027, 0.9554], ["O", 0.1379, 0.9304, 0.889], ["O", 0.7687, 0.7108, 0.833], ["O", 0.1298, 0.5066, 0.7057], ["O", 0.9741, 0.4797, 0.6544], ["O", 0.6839, 0.8502, 0.6497], ["Be", 0.4528, 0.7265, 0.8368], ["O", 0.0854, 0.6189, 0.7667], ["O", 0.0005, 0.3553, 0.7784], ["O", 0.8662, 0.7041, 0.6528], ["O", 0.0099, 0.5356, 0.96], ["O", 0.6133, 0.1322, 0.8791], ["O", 0.2643, 0.7807, 0.8934], ["O", 0.8181, 0.3227, 0.6982], ["O", 0.0597, 0.7002, 0.8588], ["Be", 0.4605, 0.5855, 0.8858], ["Y", 0.0302, 0.9109, 0.678], ["Y", 0.6952, 0.9977, 0.8604], ["Be", 0.3809, 0.3395, 0.7808], ["Be", 0.1054, 0.988, 0.792], ["Y", 0.7236, 0.5106, 0.8015], ["O", 0.5674, 0.8561, 0.8167], ["O", 0.162, 0.3105, 0.8356], ["Be", 0.9548, 0.4741, 0.7827], ["Y", 0.5398, 0.901, 0.7575], ["O", 0.8698, 0.7102, 0.7763], ["Y", 0.3232, 0.3964, 0.9377], ["Y", 0.677, 0.5562, 0.9224], ["Y", 0.7287, 0.237, 0.9187], ["O", 0.3348, 0.2257, 0.8628], ["O", 0.3575, 0.6453, 0.96], ["O", 0.4085, 0.0809, 0.6905], ["O", 0.7789, 0.1156, 0.9564], ["Be", 0.6495, 0.2034, 0.8445], ["O", 0.3336, 0.7863, 0.8397], ["Be", 0.6459, 0.4195, 0.8688], ["O", 0.6814, 0.024, 0.7178], ["O", 0.544, 0.7248, 0.8655], ["Y", 0.6244, 0.1184, 0.6808]]}, "definitions": "The barrier for holes is the channel's valence edge less the insulator's, and that for electrons is the insulator's conduction edge less the channel's. By our own rule, the glass's valence edge passes over one filled level for every 20 anions, which in oxides usually puts it 0.2 to 0.7 eV under the highest, and with nitrogen can put it further. Its conduction edge passes over up to as many empty levels that are spread over fewer than ten atoms.", "run_times": ["r²SCAN and HSE06 on the channel's crystal (4 atoms): 11 s on 16 vCPUs (Intel Xeon).", "melt, quench and vibrations of the glass with PET-MAD, 6 runs (117 atoms): 1,626 to 2,444 s each on 4 vCPUs (AMD EPYC).", "r²SCAN relaxation of the glass in the DFT code, 6 runs (117 atoms): 111 to 686 s each on 16 vCPUs (AMD EPYC, Intel Xeon).", "levels of the glass in the DFT code, once with HSE06 and twice with dielectric-dependent PBE0, 6 runs (117 atoms): 167 to 436 s each on 16 vCPUs (AMD EPYC, Intel Xeon).", "melt and quench of the insulator on the channel with PET-MAD, 10 runs (303 atoms): 709 to 1,813 s each on 16 vCPUs (AMD EPYC, Intel Xeon).", "r²SCAN relaxation of the stack in the DFT code, 10 runs (393 atoms): 286 to 1,005 s each on 16 vCPUs (AMD EPYC, Intel Xeon)."]}